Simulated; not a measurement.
{"formula": "ZrMo2O8", "space_group": "P-3m1", "property": "spin–orbit splittings at the band edges", "method": {"name": "r²SCAN with spin–orbit coupling", "program": "dft", "known_error": "In our tests on 11 semiconductors with no atom heavier than tellurium, r²SCAN's split-off energies were typically 5% under the measured ones (in Carrier and Wei, arXiv:cond-mat/0403409), while its gaps are usually too narrow, and its spin splittings have had only one test against measurement (Sakano et al., arXiv:1205.3005)."}, "notes": ["The bands, and so the gap, were made self-consistent with spin–orbit coupling, with no atom moved.", "The crystal has an inversion, which with time reversal keeps every level twofold, so no band's spins are split.", "Coordinates of k are in the reciprocal axes of the conventional cell.", "The remaining notes are on the crystal's structure and ground state.", "In a wide-gap oxide of Ti, V, Nb, Ta, Mo or W, the gap in r²SCAN+rVV10 is typically 0 to 15% below the measured edge of absorption, by our tests."], "caution": "The crystal's structure or ground state is in some doubt; see the notes after the results.", "structure": {"cell": {"a": 5.923, "c": 5.526}, "sites": [["Zr", "1a", 0, 0, 0], ["Mo", "2d", "1/3", "2/3", 0.3111], ["O", "2d", "1/3", "2/3", 0.6189], ["O", "6i", 0.1677, 0.8323, 0.2109]], "relaxed_in": "r²SCAN+rVV10", "starting_structure": "a calculated one from the Materials Project"}, "values": {"r²SCAN_gap_without_the_coupling_eV": 3.61, "r²SCAN_gap_with_the_coupling_eV": 3.58, "valence_top_at": "near k = (0, 0.32, 0.17)", "conduction_bottom_at": "Γ", "valence_spin_splitting_meV": 0, "valence_spin_splitting_coefficient_α_eV_Å": 0, "conduction_spin_splitting_meV": 0, "conduction_spin_splitting_coefficient_α_eV_Å": 0}, "ground_state": {"method": "r²SCAN+rVV10", "program": "dft", "energy_above_hull_meV_per_atom": 33, "magnetic_order": "none"}, "notes_on_the_results": {"notes": ["Without the coupling, neither edge is a threefold level that lies clear of the other bands, so no split-off energy is given.", "The remaining notes are on the crystal's structure and ground state.", "The crystal lies 33 meV per atom above another structure of this formula, a measured one (COD 1540280) in space group C2/c."]}, "run_times": {"this_property": ["r²SCAN single point, 2 runs (11 atoms): 4 s (4×4×4 k-mesh) and 12 s (336 k-points) on 4 vCPUs (Intel Xeon).", "r²SCAN single point with band energies, 2 runs (11 atoms, 4×4×4 k-mesh): 6 s (bands at 15 k-points) and 10 s (bands at 52 k-points) on 4 vCPUs (Intel Xeon).", "r²SCAN+SOC single point with band energies (11 atoms, 4×4×4 k-mesh, with a search for the band edges): 42 s on 16 vCPUs (AMD EPYC).", "Together these used 13 vCPU-minutes."]}}